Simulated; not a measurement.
{"formula": "K2NbI4Br2", "space_group": "C2/m", "property": "altermagnetism and spin splitting", "method": {"name": "r²SCAN+rVV10", "program": "dft", "known_error": "Its classing of a given order agreed with a second analysis for all 137 antiferromagnets in our tests, so it is as sure as the calculated order and structure."}, "notes": ["The values leave out spin–orbit coupling.", "The remaining notes are on the crystal's structure and ground state.", "Without a U, the gap in r²SCAN+rVV10 of a compound with moments on an open d shell can be several times too narrow.", "r²SCAN+rVV10 can choose the wrong magnetic order, or give one to a crystal that really has none."], "values": {"is_altermagnet": false, "largest_spin_moment_within_a_sphere_μB": 0.68}, "structure": {"cell": {"a": 10.02, "b": 11.698, "c": 7.48, "beta": 131.76}, "sites": [["K", "4g", 0, 0.2259, 0], ["Nb", "2c", 0, 0, 0.5], ["I", "4h", 0, 0.2427, 0.5], ["I", "4i", 0.3005, 0, 0.9934], ["Br", "4i", 0.2019, 0, 0.407]], "relaxed_in": "r²SCAN+rVV10", "starting_structure": "a calculated one, made by putting other elements into a structure from the Materials Project or the Crystallography Open Database and relaxing it with the learned potential PET-OMat"}, "ground_state": {"method": "r²SCAN+rVV10", "program": "dft", "energy_above_hull_meV_per_atom": 3, "magnetic_order": "antiferromagnetic"}, "notes_on_the_results": {"notes": ["In the calculated order, spins are opposed in all of the Nb–Nb pairs at 7.48 Å and in all at 7.52 Å. The real crystal's pattern can be another.", "It isn't an altermagnet, since a translation takes one spin's atoms to the other's, which makes the two spins' bands the same at every k-point. None of the orders that were searched is one."]}}